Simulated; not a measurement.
{"formula": "CsTiBr4", "space_group": "C2/c", "property": "refractive index and optical absorption", "method": {"name": "r²SCAN+U+rVV10 by independent particles, moved to HSE06's gap, without excitons, local fields, phonons or spin–orbit coupling", "program": "dft", "known_error": "We have no test on magnets, and in our tests on 54 other crystals with direct gaps over 1.2 eV, it missed the refractive index measured below the gap by 3% on average."}, "notes": ["In a magnet one shift for all transitions is crude, and those within an ion's own shell, which colour many such crystals, are missing.", "The onsets share the error of HSE06's gap. In our tests on 44 magnetic insulators of 3d metals, HSE06 missed the measured gap, mostly an edge of absorption, by 0.7 eV on average, and was usually too wide.", "Coordinates of k are in the reciprocal axes of the conventional cell.", "The remaining notes are on the crystal's structure and ground state.", "In our tests on five chlorides and bromides, the gap in r²SCAN with a U was up to 1.5 eV too narrow.", "r²SCAN+U+rVV10 can choose the wrong magnetic order, or give one to a crystal that really has none.", "A U can give moments to a compound with one d electron that really has none, as it does the metal SrVO₃, and VO₂, whose ions really pair."], "caution": "Some of these results are doubtful; see the notes after them.", "structure": {"cell": {"a": 8.478, "b": 13.867, "c": 7.964, "beta": 106.66}, "sites": [["Cs", "4e", 0, 0.167, 0.25], ["Ti", "4e", 0, 0.4897, 0.25], ["Br", "8f", 0.0055, 0.3717, 0.5287], ["Br", "8f", 0.1977, 0.0405, 0.6619]], "relaxed_in": "r²SCAN+U+rVV10 (U = 1.4 eV on Ti)", "starting_structure": "a calculated one from the Alexandria database"}, "values": {"refractive_index_at_long_wavelengths": 1.82, "electronic_permittivity": 3.33, "refractive_index_at_589_nm": 1.89, "refractive_index_at_589_nm_by_polarisation": {"along b": 1.8, "along c": 1.87, "perpendicular to the bc plane": 1.99}, "birefringence_at_long_wavelengths": 0.137, "birefringence_at_589_nm": 0.184, "abbe_number": 16, "onset_of_direct_absorption_at_1_per_μm_eV": 3.14, "onset_above_band_gap_eV": 0.2, "onset_of_direct_absorption_at_10_per_μm_eV": 3.82, "direct_absorption_at_589_nm_per_μm": 0, "efficiency_of_an_ideal_solar_cell_0.5_μm_thick_by_direct_absorption_percent": 3.0}, "ground_state": {"method": "r²SCAN+U+rVV10", "program": "dft", "energy_above_hull_meV_per_atom": 82, "magnetic_order": "ferromagnetic", "kind_of_order_is_decided_in_this_method": false}, "notes_on_the_results": {"notes": ["Every transition is moved up by 0.89 eV, which makes the least direct gap 2.94 eV, as in HSE06. That is also its band gap.", "The transition across r²SCAN+U+rVV10's least direct gap, at a point near k = (0.02, 1, 0.45), is weak: its Kane energy 2|p|²/m is 0.04 eV, as a mean over polarisations. Several states lie at each end, and the Kane energy is summed over those at one end. The first transition at that point whose mean Kane energy is 1 eV or more lies 1.70 eV higher.", "Some polarisation reaches 1 per μm at 2.95 eV, but from 3.39 to 3.58 eV none does, and only at 3.75 eV do they all. The first polarisation lies nearly perpendicular to the bc plane and the last along b, 90° apart. In between, the strongest absorption falls back to 0.02 per μm, at 3.53 eV.", "Up to 10 eV, the mean ε₂, smoothed by 0.1 eV, has 6 peaks, of which the lowest in energy and the most prominent are 1.6 at 3.9 eV, 2.4 at 5.9 eV, 2.5 at 6.6 eV and 2.9 at 7.9 eV.", "Sunlight (AM1.5G) offers 2.2 mA/cm² above the band gap of 2.94 eV, of which a film 500 nm thick on a mirror, with no reflection at its front, absorbs 1.2. With only the radiative loss of a perfect absorber with that gap, a film's efficiency would be 3.0%.", "A weaker band lies below the main absorption, and the onset at 1 per μm may be either's.", "The remaining notes are on the crystal's structure and ground state.", "The crystal's relaxation moved far from the starting structure.", "The magnetic order is undecided, since the lowest states are too close to rank with confidence."]}, "run_times": {"this_property": ["HSE06 single point with band energies (12 atoms, 3×3×3 k-mesh, bands at 10 k-points, spin-polarised): 26 s on 16 vCPUs (AMD EPYC).", "r²SCAN+U+rVV10 single point with independent-particle optics (12 atoms, 96 k-points, 24-point k-mesh for the optics, 136 bands, k·p interpolation between the k-points, spin-polarised): 46 s on 16 vCPUs (Intel Xeon).", "r²SCAN+U+rVV10 single point with independent-particle optics (12 atoms, 96 k-points, 1 k-point for the optics, 36 empty bands, spin-polarised): 27 s on 16 vCPUs (AMD EPYC).", "Together these used 26 vCPU-minutes."]}}